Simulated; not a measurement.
{"formula": "Sr2MgPt4Ga3", "space_group": "P-4m2", "property": "electric field gradients and quadrupole couplings", "method": {"name": "r²SCAN", "program": "our DFT code", "known_error": "These runs use's own PAW data, which differ from the ground state's."}, "notes": ["The gradients are for atoms at rest. Vzz is the tensor's principal value of largest size. A coupling is the size of eQVzz/h, for the isotope's tabulated quadrupole moment Q (Stone, IAEA, INDC(NDS)-0833, 2021). A site's number counts its element's sites in the structure's order.", "Spin–orbit coupling is left out, which can move the gradients at and beside Pt. In our tests it moved some heavy elements' by next to nothing, and Bi's in Bi₂Se₃ by over half."], "caution": "Some of these results are doubtful; see the notes after them.", "values": {"sites": {"Sr": {"Vzz_1e21_V_per_m2": 2.34, "asymmetry": 0.71, "isotope": "87Sr", "quadrupole_coupling_size_MHz": 17.3, "highest_NQR_line_MHz": 2.76}, "Mg": {"Vzz_1e21_V_per_m2": 0.39, "asymmetry": 0.0, "isotope": "25Mg", "quadrupole_coupling_size_MHz": 1.88, "highest_NQR_line_MHz": 0.563}, "Pt1": {"Vzz_1e21_V_per_m2": 5.51, "asymmetry": 0.0, "Vzz_axis": "along c"}, "Pt2": {"Vzz_1e21_V_per_m2": 4.95, "asymmetry": 0.0, "Vzz_axis": "along c"}, "Pt3": {"Vzz_1e21_V_per_m2": 21.8, "asymmetry": 0.84, "Vzz_axis": "at right angles to c"}, "Ga1": {"Vzz_1e21_V_per_m2": -1.72, "asymmetry": 0.0, "isotope": "69Ga", "quadrupole_coupling_size_MHz": 7.13, "highest_NQR_line_MHz": 3.57}, "Ga2": {"Vzz_1e21_V_per_m2": -4.7, "asymmetry": 0.02, "isotope": "69Ga", "quadrupole_coupling_size_MHz": 19.5, "highest_NQR_line_MHz": 9.73}}}, "structure": {"cell": {"a": 4.238, "c": 11.054}, "sites": [["Sr", "2g", 0, 0.5, 0.2549], ["Mg", "1a", 0, 0, 0], ["Pt", "1c", 0.5, 0.5, 0.5], ["Pt", "1d", 0, 0, 0.5], ["Pt", "2g", 0, 0.5, 0.8594], ["Ga", "1b", 0.5, 0.5, 0], ["Ga", "2g", 0, 0.5, 0.6275]], "relaxed_in": "r²SCAN", "starting_structure": "a calculated one from the Alexandria database"}, "ground_state": {"method": "r²SCAN", "program": "our DFT code", "energy_above_hull_meV_per_atom": 0, "magnetic_order": "none"}, "repeats": [{"of": "a calculation of field gradients", "report": ["Electric field gradients at Pt, by VASP in r²SCAN, for the crystal at rest. Vzz is the tensor's principal value of largest size, in 10²¹ V/m², and η its asymmetry. Every atom is held where it was in our DFT code's calculation of the field gradients.", "Pt1: Vzz = +10.9 along c and η = 0.", "Pt2: Vzz = +10.0 along c and η = 0.", "Pt3: Vzz = +26.8 at right angles to c and η = 0.92.", "Of these sites Pt3 counts, since its gradient is the largest.", "Vzz at other sites: Sr +2.55, Mg +0.41, Ga1 −1.49, Ga2 −4.22.", "Spin–orbit coupling is left out, which can move the gradients at and beside Pt.", "The number of sites follows from the structure, which the repeat holds, so it isn't checked.", "In our repeats of about 150 crystals, VASP's gradients of over 10²¹ V/m² at Os to Hg differed in size from those of our DFT code by a median 19%, and were the larger four times in five."]}], "notes_on_the_results": {"notes": ["At Pt1, a coarser mesh of k-points changes the gradient by 6%.", "At Pt2, a coarser mesh of k-points changes the gradient by 8%.", "By Löwdin's projections in our DFT code, Pt1's d orbitals hold 8.99 electrons, and dxy + dx²−y² − (dxz + dyz)/2 − dz² is −0.10, with z along the axis of Vzz; Pt2's d orbitals hold 8.99 electrons, and dxy + dx²−y² − (dxz + dyz)/2 − dz² is −0.09, with z along the axis of Vzz; Pt3's d orbitals hold 9.19 electrons, and dxy + dx²−y² − (dxz + dyz)/2 − dz² is −0.12, with z along the axis of Vzz. These counts move charge from anions to cations, so they compare only between sites with like neighbours, and to about 0.03 electron. A positive imbalance makes Vzz more positive, but uneven p orbitals, which aren't counted, often outweigh it.", "The gradient at Pt1, Pt2 and Pt3 is what is left of large parts that cancel.", "At Sr, Mg, Ga1 and Ga2, a coarser mesh of k-points may change the gradient by up to a quarter, or by 0.04 × 10²¹ V/m² where it is small.", "We haven't compared a gradient at Pt1, Pt2 and Pt3 with measurement, so the known error doesn't cover it.", "Where the asymmetry is near 1, Vzz's sign and axis say little."]}, "run_times": {"this_property": ["Our DFT code, r²SCAN single point with electric field gradients (10 atoms, 1,960 k-points): 1.8 min on 4 vCPUs (Intel Xeon).", "Our DFT code, r²SCAN single point with electric field gradients on a coarser k-mesh as a check (10 atoms, 968 k-points): 54 s on 4 vCPUs (Intel Xeon).", "Our DFT code, r²SCAN single point (10 atoms, 432 k-points): 41 s on 4 vCPUs (AMD EPYC).", "Together these used 14 vCPU-minutes."]}}